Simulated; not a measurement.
{"material": "amorphous Si₀.₈Al₀.₂O₁.₆₃N₀.₁₈ on Si", "family": "amorphous insulators on silicon, germanium and other cubic channels", "design": {"channel": "Si", "host": "Si", "guest": "Al", "share": 0.2, "nitrogen": 0.1}, "what": "one periodic stack of amorphous Si₀.₈Al₀.₂O₁.₆₃N₀.₁₈ and Si(001), with two interfaces", "formula": "Al9N9O88Si124", "method": "A stack is periodic, with two abrupt interfaces on Si(001), and has no native oxide, interlayer, hydrogen or fixed charge. The insulator has just enough extra anions to take the electrons of the faces' cut bonds. The insulator was melted and quenched between the faces by the learned potential PET-MAD, with every mass set to 25 u, under restraints that keep the channel whole, its back bonds free of anions, the anions apart and the film unpolarised. Then r²SCAN relaxed it for up to about eight steps at one k-point, with the channel's inner planes held, and lined up the two sides by the potentials at their atoms. The insulator's edges are medians over 6 cells of the glass alone, which PET-MAD quenched and r²SCAN relaxed. They are from PBE0 with 1/ε∞ of exact exchange, in one snapshot of PET-MAD's zero-point and 300 K vibrations. The channel's edges are HSE06's at r²SCAN's lattice, with the valence edge raised as spin–orbit coupling raises r²SCAN's. The code is our DFT code, but for the channel's lattice and spin–orbit shift and the glass's ε∞, which are VASP's.", "check_against_measurements": {"summary": "This method failed its check, against internal photoemission from one group on 12 channels and photoemission from seven groups on silicon. Between channels, a change in the insulator's conduction edge over the channel's valence edge was 0.68 eV off (root mean square), where 0.5 was allowed and predicting no change gives 0.70. A change of insulator was 0.69 eV off for electrons, against 0.64, and 0.87 for holes, against 0.92. Without silica, both were about twice as far off as predicting no change. Against internal photoemission, the conduction edges of insulators other than silica lay 0.5 eV too low on silicon, on average, and 0.5 eV too high on germanium. Barriers for holes were 0.7 eV too high on average, and Al₂O₃'s and HfO₂'s on silicon 0.9 to 2.3 eV too high. Nine of the alloy channels weren't compared, SiGe among them. The channel's gap, which the barrier for electrons subtracts, is unchecked, as are the density, the permittivity and the bonds.", "properties": {}}, "caveats": ["The potential feels no long-range field, and it sets where the ions near the interface end up, and so the interface's dipole. Melting eight pairs again in r²SCAN moved their mean barriers by up to 0.7 eV, and the standard errors leave that out.", "A stack has a gap if r²SCAN gives it over 0.3 eV at its one k-point. The others are averaged in, and the mean is unsound if they are the majority.", "By our own rule, a cell is partly crystallised if its cations' strongest Bragg peak is over half a perfect crystal's. Glassy ones have 0.15 to 0.4 of it, and some lie between.", "The hybrid's gaps of these glasses can miss those of real films by about 2 eV either way. Silica's is 9.9 eV against a measured 8.9 (Afanas'ev and Stesmans, 2000)."], "against_photoemission": "This very pair wasn't compared. In the check's SiO₂ on Si, the insulator's conduction edge over the channel's valence edge is 0.11 eV below the median of 3 series of measurements (whose values span 0.2 eV), and the barrier for holes is 1.13 eV above the median of 5 series of measurements (whose values span 0.5 eV). Nitrogen moves the valence edge, and this design may miss by another amount.", "this_stack": {"electron_barrier_ev": 2.19, "hole_barrier_ev": 4.918, "r2scan_gap_at_one_k_point_ev": 1.18}, "mean_of_all_stacks": {"electron_barrier_ev": 2.473, "hole_barrier_ev": 4.635, "percent_with_a_gap": 70.0}, "partly_crystallised": false, "strongest_bragg_peak_of_the_cations": 0.254, "mean_atom_of_the_channel_faces": {"bonds_to_insulator_anions": 2.0, "bonds_to_insulator_cations": 0.0, "bonds_along_the_face": 0.0, "share_with_under_four_bonds": 0.0}, "largest_force_left_ev_angstrom": 0.042, "quench_ps": 13.8, "structure_from_learned_potential": {"lattice_angstrom": [[10.88, 0.0, 0.0], [0.0, 10.88, 0.0], [0.0, 0.0, 32.268]], "sites_fractional": [["Si", 0.9665, 0.9835, 0.4233], ["Si", 0.2747, 0.2841, 0.4203], ["Si", 0.0007, 0.4736, 0.4289], ["Si", 0.2765, 0.7724, 0.4135], ["Si", 0.4727, 0.9874, 0.4305], ["Si", 0.7808, 0.2801, 0.4197], ["Si", 0.4837, 0.4856, 0.415], ["Si", 0.7581, 0.7796, 0.4246], ["Si", 0.1287, 0.3805, 0.3786], ["Si", 0.3778, 0.1295, 0.3832], ["Si", 0.1188, 0.8815, 0.3812], ["Si", 0.3819, 0.63, 0.3735], ["Si", 0.632, 0.3772, 0.378], ["Si", 0.8751, 0.1281, 0.3787], ["Si", 0.6215, 0.8889, 0.3827], ["Si", 0.88, 0.6278, 0.3878], ["Si", 0.0036, 0.2513, 0.3373], ["Si", 0.25, 0.0049, 0.3393], ["Si", 0.9991, 0.7488, 0.3398], ["Si", 0.2503, 0.5035, 0.3356], ["Si", 0.5035, 0.2483, 0.3382], ["Si", 0.7482, 0.0041, 0.3376], ["Si", 0.5092, 0.7588, 0.3364], ["Si", 0.7572, 0.5077, 0.339], ["Si", 0.125, 0.125, 0.295], ["Si", 0.375, 0.375, 0.295], ["Si", 0.125, 0.625, 0.295], ["Si", 0.375, 0.875, 0.295], ["Si", 0.625, 0.125, 0.295], ["Si", 0.875, 0.375, 0.295], ["Si", 0.625, 0.625, 0.295], ["Si", 0.875, 0.875, 0.295], ["Si", 0.0, 0.0, 0.2529], ["Si", 0.25, 0.25, 0.2529], ["Si", 0.0, 0.5, 0.2529], ["Si", 0.25, 0.75, 0.2529], ["Si", 0.5, 0.0, 0.2529], ["Si", 0.75, 0.25, 0.2529], ["Si", 0.5, 0.5, 0.2529], ["Si", 0.75, 0.75, 0.2529], ["Si", 0.125, 0.375, 0.2107], ["Si", 0.375, 0.125, 0.2107], ["Si", 0.125, 0.875, 0.2107], ["Si", 0.375, 0.625, 0.2107], ["Si", 0.625, 0.375, 0.2107], ["Si", 0.875, 0.125, 0.2107], ["Si", 0.625, 0.875, 0.2107], ["Si", 0.875, 0.625, 0.2107], ["Si", 0.0, 0.25, 0.1686], ["Si", 0.25, 0.0, 0.1686], ["Si", 0.0, 0.75, 0.1686], ["Si", 0.25, 0.5, 0.1686], ["Si", 0.5, 0.25, 0.1686], ["Si", 0.75, 0.0, 0.1686], ["Si", 0.5, 0.75, 0.1686], ["Si", 0.75, 0.5, 0.1686], ["Si", 0.125, 0.125, 0.1264], ["Si", 0.375, 0.375, 0.1264], ["Si", 0.125, 0.625, 0.1264], ["Si", 0.375, 0.875, 0.1264], ["Si", 0.625, 0.125, 0.1264], ["Si", 0.875, 0.375, 0.1264], ["Si", 0.625, 0.625, 0.1264], ["Si", 0.875, 0.875, 0.1264], ["Si", 0.9989, 0.0039, 0.0823], ["Si", 0.2463, 0.2552, 0.0863], ["Si", 0.9915, 0.5047, 0.0861], ["Si", 0.2484, 0.7563, 0.0837], ["Si", 0.507, 0.9889, 0.084], ["Si", 0.7558, 0.2444, 0.0838], ["Si", 0.491, 0.5056, 0.0842], ["Si", 0.7477, 0.7473, 0.0831], ["Si", 0.1208, 0.3892, 0.0457], ["Si", 0.3643, 0.1113, 0.0504], ["Si", 0.1257, 0.8777, 0.04], ["Si", 0.3701, 0.639, 0.039], ["Si", 0.6241, 0.3742, 0.0487], ["Si", 0.8746, 0.1237, 0.0355], ["Si", 0.6291, 0.8669, 0.0365], ["Si", 0.8634, 0.6131, 0.0409], ["Si", 0.0306, 0.244, 0.0016], ["Si", 0.2348, 0.0297, 0.9986], ["Si", 0.9895, 0.7486, 0.0043], ["Si", 0.1983, 0.5555, 0.0047], ["Si", 0.5012, 0.2301, 0.0167], ["Si", 0.7879, 0.9564, 0.9938], ["Si", 0.5199, 0.7223, 0.9922], ["Si", 0.7178, 0.4963, 0.998], ["O", 0.4079, 0.3079, 0.9864], ["O", 0.0333, 0.8151, 0.6983], ["O", 0.7108, 0.5952, 0.6678], ["O", 0.8439, 0.167, 0.6398], ["O", 0.3851, 0.371, 0.6183], ["O", 0.498, 0.0216, 0.4793], ["Si", 0.9546, 0.0762, 0.6441], ["Al", 0.2603, 0.4305, 0.5944], ["Si", 0.7261, 0.3218, 0.7523], ["O", 0.3249, 0.8785, 0.8889], ["O", 0.9233, 0.2459, 0.837], ["O", 0.2138, 0.9744, 0.5775], ["O", 0.0911, 0.7731, 0.5855], ["Si", 0.9543, 0.1764, 0.7348], ["O", 0.8403, 0.536, 0.8456], ["O", 0.0848, 0.4952, 0.9059], ["O", 0.3741, 0.179, 0.528], ["Si", 0.0991, 0.6405, 0.9216], ["O", 0.6237, 0.2181, 0.9191], ["Al", 0.9319, 0.4039, 0.8234], ["O", 0.933, 0.088, 0.7739], ["N", 0.8319, 0.2596, 0.7199], ["Al", 0.8373, 0.6606, 0.8839], ["O", 0.4463, 0.7188, 0.5017], ["O", 0.2856, 0.025, 0.9509], ["Si", 0.2005, 0.4486, 0.8108], ["N", 0.2937, 0.1551, 0.7791], ["O", 0.5893, 0.5441, 0.8191], ["Si", 0.5757, 0.6529, 0.4881], ["O", 0.1864, 0.3222, 0.8395], ["O", 0.6183, 0.1697, 0.5291], ["O", 0.0575, 0.4858, 0.8075], ["O", 0.4296, 0.043, 0.7165], ["O", 0.8931, 0.85, 0.9818], ["O", 0.9247, 0.9918, 0.8495], ["O", 0.6657, 0.4427, 0.7332], ["Si", 0.3817, 0.384, 0.9458], ["O", 0.0639, 0.2664, 0.7493], ["Al", 0.23, 0.2324, 0.5159], ["N", 0.2776, 0.3174, 0.9138], ["O", 0.5752, 0.4183, 0.5767], ["O", 0.3443, 0.1, 0.6265], ["Si", 0.6486, 0.3673, 0.9215], ["O", 0.2031, 0.3809, 0.5434], ["Si", 0.2138, 0.2681, 0.751], ["O", 0.2477, 0.5913, 0.5247], ["Si", 0.4923, 0.0921, 0.5248], ["N", 0.6471, 0.9654, 0.7371], ["O", 0.1926, 0.9477, 0.6597], ["O", 0.4653, 0.6967, 0.8669], ["Si", 0.3933, 0.1364, 0.8192], ["O", 0.2419, 0.69, 0.454], ["O", 0.0739, 0.485, 0.474], ["O", 0.3805, 0.3874, 0.4305], ["O", 0.0082, 0.058, 0.4641], ["O", 0.78, 0.5464, 0.5886], ["Si", 0.1297, 0.8759, 0.5533], ["O", 0.4949, 0.5716, 0.7007], ["O", 0.8594, 0.141, 0.5239], ["Si", 0.6085, 0.091, 0.9429], ["Si", 0.8187, 0.553, 0.6366], ["O", 0.6177, 0.609, 0.993], ["Al", 0.6061, 0.7208, 0.8985], ["O", 0.5044, 0.0475, 0.8049], ["O", 0.2146, 0.2465, 0.4632], ["N", 0.3144, 0.1053, 0.8659], ["Al", 0.7896, 0.3009, 0.6642], ["O", 0.1279, 0.1326, 0.9964], ["O", 0.2546, 0.4701, 0.9631], ["Si", 0.6164, 0.4937, 0.6887], ["Si", 0.7353, 0.8304, 0.7418], ["O", 0.251, 0.4042, 0.7647], ["Si", 0.5303, 0.9485, 0.699], ["Si", 0.5037, 0.6922, 0.7312], ["Si", 0.7038, 0.4706, 0.8346], ["O", 0.3709, 0.8769, 0.4315], ["O", 0.6741, 0.7436, 0.4654], ["O", 0.0825, 0.1227, 0.6234], ["Al", 0.8046, 0.8968, 0.8315], ["O", 0.0071, 0.9417, 0.5347], ["O", 0.4216, 0.6822, 0.7718], ["Si", 0.9922, 0.0783, 0.514], ["O", 0.0982, 0.1619, 0.532], ["Si", 0.9167, 0.8061, 0.6661], ["Si", 0.7432, 0.2278, 0.512], ["Si", 0.8922, 0.1096, 0.822], ["Si", 0.3702, 0.7464, 0.9048], ["Si", 0.4856, 0.0647, 0.6131], ["O", 0.7286, 0.002, 0.9488], ["N", 0.7439, 0.4006, 0.9595], ["O", 0.2452, 0.1948, 0.7072], ["O", 0.9235, 0.6731, 0.6383], ["Si", 0.6299, 0.0691, 0.7778], ["O", 0.5433, 0.5428, 0.4567], ["O", 0.0451, 0.3114, 0.9552], ["O", 0.5029, 0.0181, 0.9174], ["O", 0.573, 0.123, 0.9904], ["O", 0.7237, 0.2257, 0.4621], ["N", 0.0917, 0.6487, 0.9758], ["Si", 0.2965, 0.7119, 0.5001], ["O", 0.7381, 0.0539, 0.8148], ["O", 0.801, 0.8161, 0.6962], ["Al", 0.0586, 0.6246, 0.5969], ["O", 0.1975, 0.9651, 0.7387], ["O", 0.7775, 0.3862, 0.7967], ["Si", 0.1095, 0.9407, 0.7002], ["O", 0.925, 0.9299, 0.637], ["O", 0.7384, 0.7932, 0.8665], ["O", 0.5045, 0.4329, 0.9249], ["N", 0.4848, 0.751, 0.9412], ["O", 0.7122, 0.613, 0.9121], ["O", 0.0195, 0.5483, 0.5508], ["O", 0.4924, 0.0033, 0.5668], ["O", 0.8205, 0.8359, 0.7821], ["O", 0.6454, 0.592, 0.5267], ["Si", 0.5307, 0.3388, 0.6168], ["O", 0.6465, 0.7121, 0.7457], ["O", 0.2259, 0.8305, 0.5178], ["Si", 0.3557, 0.013, 0.9064], ["O", 0.2425, 0.6722, 0.9104], ["O", 0.555, 0.1939, 0.6098], ["Si", 0.6927, 0.4786, 0.5545], ["O", 0.55, 0.9829, 0.6503], ["N", 0.6246, 0.3669, 0.6583], ["O", 0.4223, 0.2785, 0.8366], ["O", 0.6302, 0.2141, 0.7658], ["O", 0.7613, 0.3688, 0.529], ["O", 0.3011, 0.5377, 0.8302], ["Si", 0.2992, 0.0767, 0.734], ["Al", 0.4406, 0.6089, 0.8189], ["O", 0.9835, 0.7057, 0.9001], ["O", 0.1685, 0.5318, 0.6184], ["O", 0.8882, 0.3757, 0.4353], ["Si", 0.1259, 0.5022, 0.5208], ["O", 0.8821, 0.4278, 0.6504], ["O", 0.6811, 0.3808, 0.8724], ["Si", 0.1487, 0.388, 0.9319], ["Si", 0.2979, 0.2626, 0.866], ["Si", 0.2105, 0.0413, 0.6208], ["O", 0.8649, 0.8795, 0.438], ["O", 0.474, 0.8114, 0.7019], ["O", 0.0013, 0.0666, 0.6974]]}, "structure_after_r2scan": {"lattice_angstrom": [[10.88, 0.0, 0.0], [0.0, 10.88, 0.0], [0.0, 0.0, 32.268]], "sites_fractional": [["Si", 0.9678, 0.9778, 0.4213], ["Si", 0.2749, 0.282, 0.4189], ["Si", 0.9975, 0.4696, 0.4269], ["Si", 0.278, 0.7674, 0.4127], ["Si", 0.4729, 0.9823, 0.4284], ["Si", 0.7807, 0.2746, 0.4184], ["Si", 0.484, 0.4811, 0.4133], ["Si", 0.7594, 0.7763, 0.4236], ["Si", 0.1285, 0.3786, 0.378], ["Si", 0.3775, 0.1265, 0.3829], ["Si", 0.1198, 0.8764, 0.3808], ["Si", 0.3828, 0.6273, 0.3725], ["Si", 0.6319, 0.3728, 0.3771], ["Si", 0.8765, 0.1245, 0.3779], ["Si", 0.6226, 0.8856, 0.3822], ["Si", 0.879, 0.6244, 0.3876], ["Si", 0.0032, 0.2505, 0.3367], ["Si", 0.2497, 0.0027, 0.3389], ["Si", 0.9978, 0.7464, 0.3393], ["Si", 0.2494, 0.5023, 0.3351], ["Si", 0.5018, 0.246, 0.3375], ["Si", 0.7475, 0.0025, 0.337], ["Si", 0.509, 0.7578, 0.3358], ["Si", 0.7562, 0.5056, 0.3386], ["Si", 0.125, 0.125, 0.295], ["Si", 0.375, 0.375, 0.295], ["Si", 0.125, 0.625, 0.295], ["Si", 0.375, 0.875, 0.295], ["Si", 0.625, 0.125, 0.295], ["Si", 0.875, 0.375, 0.295], ["Si", 0.625, 0.625, 0.295], ["Si", 0.875, 0.875, 0.295], ["Si", 0.0, 0.0, 0.2529], ["Si", 0.25, 0.25, 0.2529], ["Si", 0.0, 0.5, 0.2529], ["Si", 0.25, 0.75, 0.2529], ["Si", 0.5, 0.0, 0.2529], ["Si", 0.75, 0.25, 0.2529], ["Si", 0.5, 0.5, 0.2529], ["Si", 0.75, 0.75, 0.2529], ["Si", 0.125, 0.375, 0.2107], ["Si", 0.375, 0.125, 0.2107], ["Si", 0.125, 0.875, 0.2107], ["Si", 0.375, 0.625, 0.2107], ["Si", 0.625, 0.375, 0.2107], ["Si", 0.875, 0.125, 0.2107], ["Si", 0.625, 0.875, 0.2107], ["Si", 0.875, 0.625, 0.2107], ["Si", 0.0, 0.25, 0.1686], ["Si", 0.25, 0.0, 0.1686], ["Si", 0.0, 0.75, 0.1686], ["Si", 0.25, 0.5, 0.1686], ["Si", 0.5, 0.25, 0.1686], ["Si", 0.75, 0.0, 0.1686], ["Si", 0.5, 0.75, 0.1686], ["Si", 0.75, 0.5, 0.1686], ["Si", 0.125, 0.125, 0.1264], ["Si", 0.375, 0.375, 0.1264], ["Si", 0.125, 0.625, 0.1264], ["Si", 0.375, 0.875, 0.1264], ["Si", 0.625, 0.125, 0.1264], ["Si", 0.875, 0.375, 0.1264], ["Si", 0.625, 0.625, 0.1264], ["Si", 0.875, 0.875, 0.1264], ["Si", 0.0009, 0.0035, 0.082], ["Si", 0.2471, 0.2543, 0.0862], ["Si", 0.9929, 0.5032, 0.0857], ["Si", 0.2502, 0.7552, 0.0836], ["Si", 0.5075, 0.9884, 0.084], ["Si", 0.7563, 0.2436, 0.0836], ["Si", 0.4931, 0.5031, 0.0842], ["Si", 0.7482, 0.746, 0.0829], ["Si", 0.1223, 0.3871, 0.045], ["Si", 0.3653, 0.1109, 0.0501], ["Si", 0.1283, 0.8773, 0.0398], ["Si", 0.3718, 0.6361, 0.0387], ["Si", 0.6257, 0.3736, 0.0479], ["Si", 0.8769, 0.1231, 0.0348], ["Si", 0.629, 0.8655, 0.036], ["Si", 0.8644, 0.6119, 0.0406], ["Si", 0.0344, 0.2418, 0.0008], ["Si", 0.2369, 0.0279, 0.9984], ["Si", 0.9916, 0.7471, 0.0049], ["Si", 0.201, 0.5527, 0.0041], ["Si", 0.5017, 0.2299, 0.0165], ["Si", 0.7903, 0.9535, 0.9944], ["Si", 0.5214, 0.7193, 0.9915], ["Si", 0.7203, 0.4946, 0.9976], ["O", 0.4073, 0.3073, 0.9864], ["O", 0.0309, 0.811, 0.6957], ["O", 0.7045, 0.5922, 0.6646], ["O", 0.8423, 0.1645, 0.6377], ["O", 0.3858, 0.3682, 0.6148], ["O", 0.4987, 0.018, 0.4774], ["Si", 0.9515, 0.0718, 0.6415], ["Al", 0.2569, 0.4233, 0.5923], ["Si", 0.7228, 0.3177, 0.7504], ["O", 0.3342, 0.8782, 0.8859], ["O", 0.9207, 0.2398, 0.8335], ["O", 0.216, 0.9678, 0.5755], ["O", 0.0946, 0.7675, 0.5856], ["Si", 0.9509, 0.1705, 0.7329], ["O", 0.8367, 0.5331, 0.8428], ["O", 0.0893, 0.4943, 0.9045], ["O", 0.3744, 0.1753, 0.5266], ["Si", 0.0969, 0.6386, 0.9214], ["O", 0.6395, 0.2138, 0.9186], ["Al", 0.926, 0.399, 0.8215], ["O", 0.9314, 0.0789, 0.7713], ["N", 0.8281, 0.2527, 0.7184], ["Al", 0.8338, 0.6555, 0.8823], ["O", 0.4511, 0.7056, 0.5018], ["O", 0.2897, 0.0144, 0.9507], ["Si", 0.196, 0.4435, 0.8102], ["N", 0.2899, 0.1491, 0.7779], ["O", 0.5829, 0.5353, 0.8171], ["Si", 0.5814, 0.6445, 0.4864], ["O", 0.1848, 0.3181, 0.8393], ["O", 0.6196, 0.1619, 0.5282], ["O", 0.053, 0.4791, 0.8062], ["O", 0.4255, 0.039, 0.7146], ["O", 0.8953, 0.8476, 0.9819], ["O", 0.92, 0.9857, 0.847], ["O", 0.6666, 0.4393, 0.7305], ["Si", 0.3852, 0.3818, 0.9454], ["O", 0.06, 0.26, 0.7479], ["Al", 0.2289, 0.2259, 0.5141], ["N", 0.281, 0.3166, 0.913], ["O", 0.5801, 0.408, 0.5741], ["O", 0.3409, 0.098, 0.6244], ["Si", 0.6564, 0.3641, 0.9209], ["O", 0.1974, 0.3727, 0.5422], ["Si", 0.2096, 0.2626, 0.7505], ["O", 0.2497, 0.5799, 0.5232], ["Si", 0.4919, 0.0872, 0.5228], ["N", 0.6415, 0.9601, 0.735], ["O", 0.1905, 0.9438, 0.6573], ["O", 0.4617, 0.6907, 0.8655], ["Si", 0.3901, 0.1322, 0.8181], ["O", 0.2462, 0.6823, 0.453], ["O", 0.0709, 0.4812, 0.4723], ["O", 0.3795, 0.3862, 0.4301], ["O", 0.0133, 0.0508, 0.4622], ["O", 0.7838, 0.5352, 0.587], ["Si", 0.1338, 0.8663, 0.5518], ["O", 0.4908, 0.5655, 0.6991], ["O", 0.8597, 0.1253, 0.5218], ["Si", 0.6138, 0.0894, 0.9428], ["Si", 0.8163, 0.5484, 0.6353], ["O", 0.6209, 0.6078, 0.9903], ["Al", 0.6022, 0.7157, 0.8971], ["O", 0.501, 0.0438, 0.803], ["O", 0.2137, 0.244, 0.4619], ["N", 0.3162, 0.1039, 0.8657], ["Al", 0.7864, 0.2968, 0.6628], ["O", 0.1313, 0.1311, 0.9924], ["O", 0.2591, 0.4718, 0.9615], ["Si", 0.6131, 0.4895, 0.6864], ["Si", 0.7306, 0.8254, 0.7399], ["O", 0.2464, 0.3984, 0.7641], ["Si", 0.5244, 0.9426, 0.6971], ["Si", 0.4988, 0.6863, 0.7295], ["Si", 0.6994, 0.4665, 0.8334], ["O", 0.3717, 0.8713, 0.4316], ["O", 0.6761, 0.7405, 0.4648], ["O", 0.0795, 0.1165, 0.6207], ["Al", 0.7992, 0.8918, 0.8298], ["O", 0.0121, 0.9302, 0.5322], ["O", 0.418, 0.6768, 0.7704], ["Si", 0.9948, 0.0673, 0.5119], ["O", 0.0989, 0.1525, 0.5306], ["Si", 0.9133, 0.8016, 0.6641], ["Si", 0.7458, 0.2156, 0.5104], ["Si", 0.8894, 0.1031, 0.8193], ["Si", 0.3689, 0.745, 0.9036], ["Si", 0.4817, 0.0593, 0.6109], ["O", 0.7306, 0.9969, 0.9492], ["N", 0.7513, 0.4039, 0.958], ["O", 0.2427, 0.1925, 0.7063], ["O", 0.9201, 0.669, 0.6366], ["Si", 0.6251, 0.0657, 0.7753], ["O", 0.5494, 0.5376, 0.4541], ["O", 0.0473, 0.3135, 0.9547], ["O", 0.506, 0.0214, 0.9167], ["O", 0.5742, 0.1247, 0.9896], ["O", 0.7244, 0.2175, 0.4608], ["N", 0.0926, 0.6456, 0.9756], ["Si", 0.3014, 0.7003, 0.4991], ["O", 0.7347, 0.0501, 0.8117], ["O", 0.7984, 0.8115, 0.6946], ["Al", 0.0595, 0.6188, 0.5952], ["O", 0.1947, 0.9608, 0.7361], ["O", 0.7724, 0.3811, 0.7949], ["Si", 0.1073, 0.9362, 0.6976], ["O", 0.9201, 0.9258, 0.6351], ["O", 0.7338, 0.7894, 0.8651], ["O", 0.5094, 0.4243, 0.924], ["N", 0.4837, 0.7461, 0.9399], ["O", 0.7061, 0.6044, 0.908], ["O", 0.0199, 0.546, 0.5488], ["O", 0.4893, 0.9977, 0.5649], ["O", 0.814, 0.8303, 0.7805], ["O", 0.6548, 0.5794, 0.5236], ["Si", 0.5305, 0.3327, 0.6142], ["O", 0.6419, 0.7071, 0.743], ["O", 0.2325, 0.8185, 0.5178], ["Si", 0.3595, 0.0107, 0.9059], ["O", 0.2372, 0.6787, 0.9089], ["O", 0.5537, 0.187, 0.6089], ["Si", 0.6989, 0.467, 0.5523], ["O", 0.5431, 0.9756, 0.6483], ["N", 0.6213, 0.362, 0.6564], ["O", 0.4196, 0.2757, 0.834], ["O", 0.6246, 0.2104, 0.7628], ["O", 0.7691, 0.3551, 0.5284], ["O", 0.2958, 0.5345, 0.8289], ["Si", 0.2958, 0.073, 0.7324], ["Al", 0.436, 0.6041, 0.8178], ["O", 0.9784, 0.6994, 0.8999], ["O", 0.1656, 0.5231, 0.6172], ["O", 0.8864, 0.3709, 0.4349], ["Si", 0.1245, 0.4956, 0.5188], ["O", 0.8788, 0.4255, 0.6517], ["O", 0.6837, 0.375, 0.871], ["Si", 0.1521, 0.3877, 0.9311], ["Si", 0.2988, 0.2609, 0.8654], ["Si", 0.2083, 0.0366, 0.6183], ["O", 0.8654, 0.8764, 0.4375], ["O", 0.4676, 0.806, 0.7005], ["O", 0.9997, 0.063, 0.6948]]}, "definitions": "The barrier for holes is the channel's valence edge less the insulator's, and that for electrons is the insulator's conduction edge less the channel's. By our own rule, the glass's valence edge passes over one filled level for every 20 anions, which in oxides usually puts it 0.2 to 0.7 eV under the highest, and with nitrogen can put it further. Its conduction edge passes over up to as many empty levels that are spread over fewer than ten atoms.", "run_times": ["r²SCAN and HSE06 on the channel's crystal in our DFT code (8 atoms): 26 s on 16 vCPUs (Intel Xeon).", "melt, quench and vibrations of the glass with PET-MAD, 6 runs (118 atoms): 1,769 to 3,896 s each on 4 vCPUs (AMD EPYC).", "r²SCAN relaxation of the glass in our DFT code, 6 runs (118 atoms): 90 to 330 s each on 16 vCPUs (AMD EPYC, Intel Xeon).", "levels of the glass in our DFT code, once with HSE06 and twice with dielectric-dependent PBE0, 6 runs (118 atoms): 316 to 517 s each on 16 vCPUs (AMD EPYC, Intel Xeon).", "melt and quench of the insulator on the channel with PET-MAD, 10 runs (230 atoms): 725 to 2,435 s each on 16 vCPUs (AMD EPYC, Intel Xeon).", "r²SCAN relaxation of the stack in our DFT code, 10 runs (230 atoms): 110 to 191 s each on 16 vCPUs (AMD EPYC, Intel Xeon)."]}